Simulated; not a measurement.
{"formula": "Ca2MgCu2", "space_group": "Immm", "property": "relaxed structure and formation energy", "method": {"name": "r²SCAN", "program": "dft", "known_error": "On alloys and other crystals with few anions or none in our tests, it missed measured formation enthalpies by 0.05 eV per atom and volumes by 1.5% on average. Its competing phases and elements may have used any of our builds. Put on one zero, their energies agreed within 0.13 meV per atom in nine of ten, but about one magnetic run in fifty ended in another state."}, "notes": ["A learned potential took the relaxation's first steps, and DFT finished it. No distortion of lower symmetry was looked for, except any that an order of spins or orbitals brings, so the crystal may be unstable against one.", "The hull is built from a list of measured and predicted phases of these elements, in the same method. Most of those were relaxed by a learned potential and then loosely by DFT, which in a few left the potential's cell as it was.", "In our tests the cohesive energies of 22 transition metals missed by 0.4 eV per atom on average, and a compound carries its elements' errors in proportion.", "The states at the Fermi level are averaged over about 0.1 eV.", "The formation energy is relative to fcc Ca, hcp Mg and fcc Cu."], "values": {"formation_energy_eV_per_atom": -0.097, "energy_above_hull_meV_per_atom": 19, "cohesive_energy_eV_per_atom": 2.83, "band_gap_eV": 0.0, "states_at_fermi_level_per_eV_per_atom": 0.61, "unenhanced_sommerfeld_coefficient_mJ_per_K2_per_mol_of_atoms": 1.44, "density_g_per_cm3": 3.35, "volume_Å3_per_atom": 22.94, "magnetic_order": "none", "dimensions_of_bonding": 3, "is_polar": false, "nearest_neighbours_Å": {"Cu–Cu": 2.47, "Mg–Cu": 2.78, "Ca–Cu": 3.07}, "neighbours": {"Ca": "6 Cu (4 at 3.07 and 2 at 3.18 Å), 4 Mg (2 at 3.40 and 2 at 3.51 Å) and 5 Ca (1 at 3.63 and 4 at 3.78 Å)", "Mg": "4 Cu at 2.78 Å and 8 Ca (4 at 3.40 and 4 at 3.51 Å)", "Cu": "1 Cu at 2.47 Å, 2 Mg at 2.78 Å and 6 Ca (4 at 3.07 and 2 at 3.18 Å)"}, "lowest_mixture_of_other_formulas": [{"formula": "CaCu", "space_group": "P2_1/m", "share_of_atoms": 0.55, "formation_energy_eV_per_atom": -0.108, "structure_is_from": "the Materials Project"}, {"formula": "CaMg2", "space_group": "P6_3/mmc", "share_of_atoms": 0.3, "formation_energy_eV_per_atom": -0.131, "structure_is_from": "the Materials Project"}, {"formula": "CaCu5", "space_group": "P6/mmm", "share_of_atoms": 0.15, "formation_energy_eV_per_atom": -0.115, "structure_is_from": "the Materials Project"}], "energy_above_that_mixture_meV_per_atom": 19}, "structure": {"cell": {"a": 4.283, "b": 6.006, "c": 8.917}, "sites": [["Ca", "4i", 0, 0, 0.2962], ["Mg", "2b", 0, 0.5, 0.5], ["Cu", "4g", 0, 0.2942, 0]], "relaxed_in": "r²SCAN", "before_relaxation": {"source": "a calculated one from the Alexandria database", "space_group": "Immm", "cell": {"a": 4.236, "b": 6.109, "c": 8.997}, "sites": [["Ca", "4i", 0, 0, 0.2962], ["Mg", "2b", 0, 0.5, 0.5], ["Cu", "4g", 0, 0.2935, 0]]}}, "notes_on_the_results": {"notes": ["Another structure of this formula, one from Alexandria in space group C2/c, lies 2 meV per atom below the crystal, which counts as a tie, and has nearly the same volume.", "No lower state came from starting with parallel or opposed spins."]}, "run_times": {"relaxation_and_ground_state": ["The learned potential PET-MAD, first guess at the structure, which DFT may not use (5 atoms): 12 s on 4 vCPUs (AMD EPYC).", "r²SCAN single point, 9 runs: from 7 s (5 atoms, 256 k-points, light settings) to 29 s (10 atoms, 128 k-points, spin-polarised, light settings) on 4 vCPUs (AMD EPYC), summing to 2.3 min.", "r²SCAN single point, 2 runs (10 atoms, 128 k-points, spin-polarised, light settings): 12 to 18 s each on 16 vCPUs (AMD EPYC).", "r²SCAN relaxation (5 atoms, 432 k-points, 5 steps): 19 s on 4 vCPUs (AMD EPYC).", "r²SCAN single point with band energies (5 atoms, 576 k-points, bands at 322 k-points): 7 s on 16 vCPUs (AMD EPYC).", "Together these used 21 vCPU-minutes."]}}